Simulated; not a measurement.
{"formula": "Zn2MoO4(SeO3)", "space_group": "P2_1", "property": "orbital make-up of the electronic states", "method": {"name": "r²SCAN, with Löwdin's projections of the states", "program": "our DFT code", "known_error": "In our tests on 61 crystals, our DFT code and VASP agreed within 0.05 eV on a centre and 1 point on a share nine times in ten, but another choice of orbitals often changes a share by 10 to 60% of itself, and typically moves a centre by 0.1 eV, or by 0.3 for an early metal's d and 0.7 for a metal's p."}, "notes": ["Our DFT code projects the states on free atoms' orbitals, made orthogonal by Löwdin's method, and our own script averages over energy, so counts and shares are approximate.", "A shell's centre is the mean energy of the middle 80% of its filled states, over all its element's atoms, and its marks are the means around their 10% and 90% points. Its count includes its share of the bonds, so a formally empty shell has one too.", "What a shell has below the lowest energy that is counted, as in the 2s bands of N, O and F, is left out, so its count can be short.", "In our tests against measurement (in arXiv:1505.05245 and arXiv:2007.11150), r²SCAN put the d states of Zn and Cd 1.6 to 3.2 eV too high.", "Energies are from the valence-band top, and states are counted down to −12 eV, or −17 for Zn 3d. A shell may have gaps between its marks, so its centre is a mean and needn't be a level. Weight in a distant band can pull a mark far out, and the centre too.", "The shares of the highest filled and the lowest empty state are means over any states that are degenerate with them. Those within 0.3 eV can differ, since a flatter band nearby can outweigh that state.", "The rest of the states lies in shells that aren't named, such as most elements' outer s, or in no orbital, as between the atoms. Most metals' empty p shells aren't projected on, so their neighbours' counts and shares take in part of that weight.", "These states are calculated without spin–orbit coupling, which would split Se 4p.", "The remaining notes are on the crystal's structure and ground state.", "In a wide-gap oxide of Ti, V, Nb, Ta, Mo or W, the gap in r²SCAN is typically 0 to 15% below the measured edge of absorption, by our tests."], "values": {"filled_shells": {"Zn 3d": {"electrons_per_atom": 9.9, "centre_eV": -3.93, "lower_mark_eV": -5.1, "upper_mark_eV": -1.8}, "Mo 4d": {"electrons_per_atom": 3.4, "centre_eV": -3.66, "lower_mark_eV": -5.1, "upper_mark_eV": -2.2}, "Se 4p": {"electrons_per_atom": 2.1, "centre_eV": -4.64, "lower_mark_eV": -6.3, "upper_mark_eV": -1.1}, "O 2p": {"electrons_per_atom": 4.9, "centre_eV": -2.35, "lower_mark_eV": -5.5, "upper_mark_eV": -0.4}}, "shares_within_0.3_eV_of_the_valence_band_top_percent": {"O 2p": 81, "Zn 3d": 12, "Se 4p": 2, "Mo 4d": 1, "the rest": 4}, "shares_within_0.3_eV_of_the_conduction_band_bottom_percent": {"Mo 4d": 51, "O 2p": 32, "Se 4p": 4, "the rest": 12}, "shares_of_the_highest_filled_state_percent": {"O 2p": 81, "Zn 3d": 14, "Se 4p": 1, "the rest": 3}, "shares_of_the_lowest_empty_state_percent": {"Mo 4d": 47, "O 2p": 28, "Se 4p": 4, "the rest": 22}}, "structure": {"cell": {"a": 5.147, "b": 8.314, "c": 7.232, "beta": 98.66}, "sites": [["Zn", "2a", 0.0342, 0, 0.2727], ["Zn", "2a", 0.4398, 0.1767, 0.985], ["Mo", "2a", 0.4274, 0.6648, 0.4836], ["Se", "2a", 0.0389, 0.8784, 0.8854], ["O", "2a", 0.1666, 0.3426, 0.9513], ["O", "2a", 0.2042, 0.6992, 0.8797], ["O", "2a", 0.2213, 0.5136, 0.552], ["O", "2a", 0.2518, 0.8459, 0.4498], ["O", "2a", 0.2592, 0.9774, 0.0489], ["O", "2a", 0.2942, 0.1871, 0.3385], ["O", "2a", 0.4784, 0.1088, 0.7328]], "relaxed_in": "r²SCAN", "starting_structure": "a measured one from the Crystallography Open Database"}, "ground_state": {"method": "r²SCAN", "program": "our DFT code", "energy_above_hull_meV_per_atom": 0, "magnetic_order": "none"}, "run_times": {"this_property": ["Our DFT code, r²SCAN single point with density of states (22 atoms, 60 k-points, 616-point k-mesh for the density of states): 65 s on 16 vCPUs (AMD EPYC)."]}}